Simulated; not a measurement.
{"formula": "Mo2OCl8", "space_group": "C2/m", "property": "magnetic ground state among collinear orders", "method": {"name": "r²SCAN+U+rVV10 (U = 2.7 eV on Mo)", "program": "dft", "known_error": "On oxides and halides with a U in our tests, it told rightly whether a magnet has a net moment or is an antiferromagnet in 158 of 184, missed measured ordered moments by 0.3 μB on average, and gave an order to 10 of 11 that really have none. Its competing phases and elements may have used any of our builds. Put on one zero, their energies agreed within 0.13 meV per atom in nine of ten, but about one magnetic run in fifty ended in another state."}, "notes": ["The moments are spins alone, and a site's is that within a sphere whose radius is about 0.4 of its atom's shortest bond. That holds only a third to three quarters of a 4d or 5d ion's spin.", "A U can give moments to a compound with one d electron that really has none, as it does the metal SrVO₃, and VO₂, whose ions really pair."], "caution": "Some of these results are doubtful; see the notes after them.", "values": {"magnetic_order": "ferromagnetic", "kind_of_order_is_decided_in_this_method": false, "net_moment_μB_per_formula_unit": 2.0, "magnetisation_T": 0.082, "site_moments_μB": {"Mo": 0.6, "O": -0.25}, "list_of_orders": [{"order": "parallel spins", "energy_meV_per_magnetic_atom": 0}, {"order": "spins opposed in none of the Mo–Mo pairs at 3.68 Å, none at 3.85 Å and half at 5.96 Å", "energy_meV_per_magnetic_atom": 0.5}, {"order": "spins opposed in none of the Mo–Mo pairs at 3.68 Å, none at 3.85 Å and all at 5.96 Å", "energy_meV_per_magnetic_atom": 1.7}, {"order": "spins opposed in none of the Mo–Mo pairs at 3.68 Å, all at 3.85 Å and half at 5.96 Å", "energy_meV_per_magnetic_atom": 6.4}, {"order": "spins opposed in all of the Mo–Mo pairs at 3.68 Å, all at 3.85 Å and half at 5.96 Å (0.4 μB on Mo)", "energy_meV_per_magnetic_atom": 98}]}, "structure": {"cell": {"a": 10.792, "b": 7.93, "c": 6.692, "beta": 99.01}, "sites": [["Mo", "4i", 0.0807, 0, 0.2633], ["O", "2a", 0, 0, 0], ["Cl", "4i", 0.1399, 0, 0.6395], ["Cl", "4i", 0.2809, 0, 0.2087], ["Cl", "8j", 0.068, 0.2876, 0.2891]], "relaxed_in": "r²SCAN+U+rVV10 (U = 2.7 eV on Mo)", "starting_structure": "a calculated one from the Alexandria database"}, "ground_state": {"method": "r²SCAN+U+rVV10", "program": "dft", "energy_above_hull_meV_per_atom": 50}, "notes_on_the_results": {"notes": ["By their coarse meshes of k-points, the list's energies can be several meV off.", "Another structure of this formula, one from the Materials Project in space group P2/c, lies 35 meV per atom below the crystal.", "The magnetic order is undecided, since the lowest states are too close to rank with confidence. One of them has opposed spins and no net moment, and the values are for another. The pairs that O bridges at over 140° are Mo–O–Mo at 3.68 Å (180°).", "This is the lowest state found from 18 collinear starts. The list's distances and energies, per Mo, are from rougher runs with fewer k-points, on the structure relaxed from parallel spins. With the full k-points, and relaxed only where that promised a gain, the best other state lies 0.5 meV per Mo higher. The gap depends on the order: in r²SCAN+U+rVV10 and on the same k-points, another state, with opposed spins and no net moment, has a gap that is 0.14 eV wider. The list leaves out further states, from +6.6 up.", "The electrons with a U may settle in several states, and this is the lowest that a search found in this cell.", "A U works against bonds between atoms of Mo or W, and favours moments in their place. In our tests the U stretched the Mo–Mo pairs of four halides 0.6 to 0.7 Å beyond their measured lengths, which r²SCAN alone missed by 0.2 to 0.3. It stretched two other crystals' by 0.2, and left several as they were. In this crystal, atoms of Mo or W have moments, and their polyhedra share edges or faces. Not all such neighbours really bond. But if these do, their moments, their couplings and the gap may be false, and a form with shorter bonds may be more stable. An oxide may also seem much more stable than it is: of 36 with such moments, the U lowered the energy above the hull in 28, and by over 100 meV per atom in 11.", "The gap in r²SCAN+U+rVV10 may be too narrow, but a U on Mo or W can also open a gap in a crystal that is really a metal."]}}